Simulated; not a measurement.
{"formula": "Mg4HfPt15", "space_group": "P4/mmm", "property": "optical response and colour of a metal", "method": {"name": "r²SCAN", "program": "dft", "known_error": "In our tests on 21 metals, its reflectance near 633 nm missed the measured one by 4 percentage points in the median, but by 19 to 28 in copper, TiN and AuAl₂, and in an earlier test by 38 in VN."}, "notes": ["The spectrum is that of independent particles, without local fields or spin–orbit coupling. The free electrons' damping isn't calculated, but taken as 0.1 eV. The transitions between bands are smeared by 0.1 eV, and their lifetimes, which would smooth peaks and dips, are left out.", "A reflectance is a flat surface's at normal incidence, and the colour is that of its mirror reflection in daylight. They and ε are means over polarisations. The film is free-standing and has that mean ε, and the sunlight is AM1.5G. The sphere is far smaller than the wavelength, and a value for a range is a mean over photon energy. The dip is the lowest clear local minimum from 390 to 750 nm, and its place is only rough.", "The lowest plasmon is taken as the first energy at which ε₁ rises through zero with an ε₂ under 2, or under 5 if that zero is sharp. The strongest peak of energy loss can lie far higher. Over 8 eV ε₁ often grazes zero, so the plasmon can be many eV wide, and another zero could have counted. Its energy hasn't been tested against measurement."], "structure": {"cell": {"a": 3.948, "c": 19.674}, "sites": [["Mg", "2g", 0, 0, 0.2032], ["Mg", "2g", 0, 0, 0.4004], ["Hf", "1a", 0, 0, 0], ["Pt", "1c", 0.5, 0.5, 0], ["Pt", "2e", 0, 0.5, 0.5], ["Pt", "2h", 0.5, 0.5, 0.2019], ["Pt", "2h", 0.5, 0.5, 0.4009], ["Pt", "4i", 0, 0.5, 0.1018], ["Pt", "4i", 0, 0.5, 0.3015]], "relaxed_in": "r²SCAN", "starting_structure": "a guess, made by putting other elements into another crystal's structure, and relaxing or resizing it with learned potentials"}, "values": {"unscreened_plasma_energy_of_free_electrons_eV": 4.77, "least_unscreened_plasma_energy_over_polarisations_eV": 3.81, "polarisation_of_plasmon_and_onset": "across c", "lowest_plasmon_eV": 21.06, "interband_onset_eV": null, "reflectance_percent": {"450 nm": 63, "550 nm": 66, "633 nm": 56, "650 nm": 56}, "permittivity_at_633_nm": {"ε1": 4.8, "ε2": 27}, "dip_in_reflectance": {"wavelength_nm": 650, "reflectance_percent": 56}, "interband_ε2": {"0.5 eV": 72, "0.75 eV": 48, "1 eV": 36, "1.25 eV": 31, "1.5 eV": 28, "2 eV": 29, "3 eV": 16, "5 eV": 6.7}, "colour_CIELAB": {"L*": 84, "a*": -4, "b*": 1, "C*": 4}, "sunlight_absorbed_by_an_opaque_piece_percent": 35, "daylight_through_a_10_nm_film_percent": 14, "width_of_hyperbolic_range_eV": 0.0, "absorption_of_a_small_sphere_in_water_um2_per_um3": {"400 to 700 nm": 12, "700 to 1350 nm": 4.7}, "mean_interband_ε2_from_800_to_2500_nm": 40}, "ground_state": {"method": "r²SCAN", "program": "dft", "energy_above_hull_meV_per_atom": 4, "magnetic_order": "none"}, "notes_on_the_results": {"notes": ["The free electrons' plasma energy is 4.77 eV (5.2 across c and 3.8 along c). The plasmon is given for light polarised across c, where the crystal conducts best. That polarisation's ε₁ first rises through zero at 1.80 eV, but with an ε₂ of 24 that is too damped to count as a plasmon. The lowest zero that is sharp, or has little loss, is the plasmon at 21.06 eV.", "Up to 8 eV, the mean ε₂ of the transitions between bands has a local peak of 35 at 2.1 eV. For light polarised across c, the ε₂ of the transitions between bands is already over 1 at 0.3 eV, the lowest energy that is looked at, so no onset is given. A clear window, in which it stays under 1 just above the plasmon, is looked for only where the plasmon lies under 5 eV.", "Between 0.5 and 5 eV, a small sphere of it in water absorbs with its most prominent peak at 1.84 eV, where its cross-section for each volume is 7.8 μm² per μm³ and ε is 1.3 + 24i. By 5 eV that cross-section has risen further, to 77. The sphere's plasmon needs ε₁ near −3.5 and a small ε₂."]}, "run_times": {"this_property": ["r²SCAN single point with independent-particle optics (20 atoms, 256 k-points, 128-point k-mesh for the optics, 345 bands, k·p interpolation between the k-points): 10 min on 4 vCPUs (Intel Xeon)."]}}